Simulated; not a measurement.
{"formula": "KFe(HPO3)2", "space_group": "P6_3mc", "property": "magnetic ground state among collinear orders", "method": {"name": "r²SCAN+U (U = 2.5 eV on Fe)", "program": "dft", "known_error": "On oxides and halides with a U in our tests, it told rightly whether a magnet has a net moment or is an antiferromagnet in 158 of 184, missed measured ordered moments by 0.3 μB on average, and gave an order to 10 of 11 that really have none. Its competing phases and elements may have used one too. Put on one zero, their energies agreed within 0.13 meV per atom in nine of ten, but about one magnetic run in fifty ended in another state."}, "notes": ["The moments are spins alone, and a site's is that within a sphere whose radius is about 0.4 of its atom's shortest bond.", "A label such as O1 counts that element's sites, in the structure's order.", "In our tests on oxides, the gap in r²SCAN with a U missed measured ones by 0.5 eV on average, and was about as often too wide as too narrow.", "The nearest spins form triangles, whose three spins can't all be opposed. So a non-collinear order, which this search leaves out, may be lower."], "caution": "Some of these results are doubtful; see the notes after them.", "structure": {"cell": {"a": 5.342, "c": 12.21}, "sites": [["K", "2b", "1/3", "2/3", 0], ["Fe", "2b", "1/3", "2/3", 0.296], ["H", "2a", 0, 0, 0.2399], ["H", "2b", "1/3", "2/3", 0.5515], ["P", "2a", 0, 0, 0.3537], ["P", "2b", "1/3", "2/3", 0.6657], ["O", "6c", 0.1572, 0.8428, 0.3937], ["O", "6c", 0.4921, 0.5079, 0.6987]], "relaxed_in": "r²SCAN+U (U = 2.5 eV on Fe)", "starting_structure": "a calculated one from the Materials Cloud three-dimensional crystals database, as copied in the data set Massive Atomic Diversity"}, "values": {"magnetic_order": "antiferromagnetic", "kind_of_order_is_decided_in_this_method": true, "net_moment_μB_per_formula_unit": 0.0, "site_moments_μB": {"Fe": [4.09, -4.09], "O1": [0.07, -0.07], "O2": [0.06, -0.06]}, "list_of_orders": [{"order": "the ground state's order (spins opposed in 2/3 of the Fe–Fe pairs at 5.34 Å and 1/3 at 6.84 Å)", "energy_meV_per_magnetic_atom": -9.1}, {"order": "spins opposed in 2/3 of the Fe–Fe pairs at 5.34 Å and half at 6.84 Å", "energy_meV_per_magnetic_atom": -9.1}, {"order": "spins opposed in 2/3 of the Fe–Fe pairs at 5.34 Å and 2/3 at 6.84 Å", "energy_meV_per_magnetic_atom": -9.1}, {"order": "parallel spins", "energy_meV_per_magnetic_atom": 0}]}, "ground_state": {"method": "r²SCAN+U", "program": "dft", "energy_above_hull_meV_per_atom": 34}, "notes_on_the_results": {"notes": ["By their coarse meshes of k-points, the list's energies can be several meV off.", "Spins are opposed in 2/3 of the Fe–Fe pairs at 5.34 Å and in 1/3 at 6.84 Å. The spins form (100) layers 1.5 to 3.1 Å apart, two up and two down.", "This is the lowest state found from seven collinear starts. The list's distances and energies, per Fe, are from rougher runs with fewer k-points, on the structure relaxed from parallel spins. With the full k-points, and relaxed only where that promised a gain, this state lies 9.1 meV per Fe below parallel spins. Relaxing this order promised next to no gain, so its structure is the one to which the parallel start relaxed. The list leaves out further states, from 0.0 up."]}}